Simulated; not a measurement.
{"formula": "SrCoRhGe2", "space_group": "I-4m2", "property": "electric field gradients and quadrupole couplings", "method": {"name": "r²SCAN", "program": "dft", "known_error": "In our tests on 74 crystals, none a known magnet or with a U, 83 quadrupole couplings lay typically 10% from the measured ones, but small ones can be far off, and in four salts with nearly degenerate d orbitals Fe's Mössbauer splittings were mostly 1.6 to 3 times too large."}, "notes": ["The gradients are for atoms at rest. Vzz is the tensor's principal value of largest size. A coupling is the size of eQVzz/h, for the isotope's tabulated quadrupole moment Q (Stone, IAEA, INDC(NDS)-0833, 2021).", "The gradients are those of the magnetic state, whose order, uneven filling of the orbitals or slight distortion can give a site a gradient or an asymmetry that the structure's symmetry forbids. Where it makes a site's atoms differ, the largest is given. An NQR line leaves out the hyperfine field of that order, which would split it.", "The remaining notes are on the crystal's structure and ground state.", "r²SCAN puts the magnetic metals Cr, Fe and Co too low in energy beside many of their compounds, so one that has been made can seem unstable, most of all where that element is among its competing phases."], "caution": "Some of these results are doubtful; see the notes after them.", "structure": {"cell": {"a": 4.107, "c": 10.884}, "sites": [["Sr", "2a", 0, 0, 0], ["Co", "2c", 0, 0.5, 0.25], ["Rh", "2d", 0, 0.5, 0.75], ["Ge", "4e", 0, 0, 0.3637]], "relaxed_in": "r²SCAN", "starting_structure": "a calculated one from the Open Quantum Materials Database"}, "values": {"sites": {"Sr": {"Vzz_1e21_V_per_m2": -4.45, "asymmetry": 0.01, "isotope": "87Sr", "quadrupole_coupling_size_MHz": 32.8, "highest_NQR_line_MHz": 5.47}, "Co": {"Vzz_1e21_V_per_m2": -2.93, "asymmetry": 0.11, "Vzz_axis": "along c", "isotope": "59Co", "quadrupole_coupling_size_MHz": 29.8, "highest_NQR_line_MHz": 6.38}, "Rh": {"Vzz_1e21_V_per_m2": -0.95, "asymmetry": 0.36}, "Ge": {"Vzz_1e21_V_per_m2": 7.42, "asymmetry": 0.13, "isotope": "73Ge", "quadrupole_coupling_size_MHz": 35.2, "highest_NQR_line_MHz": 5.86}}}, "ground_state": {"method": "r²SCAN", "program": "dft", "energy_above_hull_meV_per_atom": 30, "magnetic_order": "antiferromagnetic"}, "notes_on_the_results": {"notes": ["By Löwdin's projections, Co's d orbitals hold 7.94 electrons, and dxy + dx²−y² − (dxz + dyz)/2 − dz² is −0.19, with z along the axis of Vzz. These counts move charge from anions to cations, so they compare only between sites with like neighbours, and to about 0.03 electron. A positive imbalance makes Vzz more positive, but uneven p orbitals, which aren't counted, often outweigh it.", "At Sr, Rh and Ge, a coarser mesh of k-points may change the gradient by up to a quarter, or by 0.04 × 10²¹ V/m² where it is small.", "The remaining notes are on the crystal's structure and ground state.", "Only some starts reach its moments, and DFT often gives such a metal moments that the real one lacks, so this one's may not be real."]}, "run_times": {"this_property": ["r²SCAN single point with electric field gradients, 2 runs (10 atoms, spin-polarised): 73 s (1,152 k-points) and 2.7 min (2,160 k-points) on 16 vCPUs (AMD EPYC).", "r²SCAN single point (10 atoms, 576 k-points, spin-polarised): 69 s on 16 vCPUs (AMD EPYC).", "Together these used 82 vCPU-minutes."]}}